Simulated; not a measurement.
{"property": "core-level binding energies and their shifts (XPS)", "surface": "bare Co(0001)", "species": "SiMe3(NMe2) ((dimethylamino)trimethylsilane), adsorbed whole. Its N is bonded to 1 Co of the surface.", "structure_from": "r²SCAN+rVV10 in our DFT code relaxed it, after a search with a learned potential. It's the lowest structure found in which the adsorbate stays whole, and its reactions, which may lead lower, weren't searched for. In that functional it lies at -1.08 eV from the clean slab and the free adsorbate.", "series": ["Core levels after adsorption of trimethylsilyl compounds, Me3SiX, on bare Co(0001), changing the group X", "Core levels after adsorption of SiMe3(NMe2) on the close-packed faces of bare metals, changing the metal", "Core levels after adsorption of SiMe3(NMe2) on the metals, nitrides and oxides that meet in selective deposition, changing the surface"], "slab": "The slab was cut from the bulk crystal, with 4 atomic layers. The lowest 2 are held at the bulk's places. Here its cell has 64 Co, Si, 5 C, 15 H and N in all, on 0.84 nm², which makes 1.19 of the added species per nm².", "definition": "A binding energy is the energy that takes one electron out of that atom's core shell, with the other electrons relaxed and the nuclei held, as in the main line of an X-ray photoelectron spectrum (XPS). It counts from the Fermi level. For a shift from a gas, the clean face's work function is added. A shift is this line less the other, so that a positive one is a higher binding energy. Its initial-state part is the change in the depth of the shell's Kohn–Sham level without a hole, and its final-state part is the rest, which is negative where the hole is better screened. Satellites, multiplets and vibrations are left out.", "method": "Plane-wave PAW DFT in VASP 6.6.1, in r²SCAN, RPBE and PBEsol, all on that one structure, with a cutoff of 450 eV, real-space projectors, Gaussian smearing of 0.15 eV, a shifted 3×3 mesh, and the Coulomb kernel cut off across the vacuum. The PAW files are Co, Si_GW, C, H and N_GW. Each energy is the difference of two self-consistent total energies, with and without the hole (ΔSCF). The hole is spherical and has no spin, and the rest of the core is frozen. The runs are spin-polarised, with a free moment. The electron goes to the Fermi level. Our own classical correction, for a charge and its mirror image with the calculated dipole, takes out the repulsion of the hole's periodic images. Charges are Bader's, from critic2, and count the hole's own. They're only a rough guide to a shift, since a hole makes its atom's basin swell, and the border between two atoms of one element moves easily. So a species' gain of Bader electrons overstates what the hole draws from the slab, most of all where its atom is bonded to the surface. A bond here is a distance within about 0.4 Å of the sum of two covalent radii.", "scale": "The calculation gives only differences, so each functional is made to match one measured line of each element, which no shift depends on: Si 2p3/2 at 107.1 eV in SiH4 gas (our estimate from the 107.3 eV that Ozaki et al., 2016 give for Si 2p, which we take for the doublet's centre); N 1s at 405.52 eV in NH3 gas (as given by Jana and Herbert, 2023); C 1s at 290.84 eV in CH4 gas (as given by Wang and Chong, 2025); Co 2p3/2 at 778.06 eV from the Fermi level in CoTe₂ (as given by Shelke et al., 2025).", "known_errors": "Our lab check was on faces of metals, clean and with atoms or small molecules. r²SCAN missed 19 measured shifts of the substrate's own top atoms by 0.07 eV on average, or 20% of their mean size (RPBE by 0.06 eV and PBEsol by 0.06 eV), and by 0.1 at most, and had the right sign in 15 of the 15 of 0.2 eV or more. It missed 34 binding energies by 0.20 eV on average, or 0.05% (RPBE by 0.26 eV and PBEsol by 0.27 eV), and by 0.7 at most. In a change of those from one species or surface to another it missed by 0.29 eV, or 23% of the changes' mean size. That met our own marks. It had no case like this one, with such a species on this sort of substrate, so these values' errors may be larger. The scale of Co is set in a metallic crystal, and carries over to other materials less well. On such scales r²SCAN's binding energies of gases were off from measurements by -0.1 to +0.1 eV for Sn, -1.2 to -0.3 eV for Ti, -1.1 to -0.3 eV for Cr, +0.3 to +0.4 eV for Fe and +0.2 to +0.9 eV for Co (at most 0.3%), and no other element was tested. A distance between such a line and another element's has that error too, and shifts between like compounds should be surer. On the molecules by which we chose the PAW files, r²SCAN's shifts differed on average from those of all-electron PySCF, whose whole core relaxes, by 0.18 eV for Si (7%; 6 molecules; 0.11 eV in the final-state part alone), 0.04 eV for N (1%; 8 molecules; 0.02 eV in the final-state part alone), 0.05 eV for C (1%; 10 molecules; 0.03 eV in the final-state part alone) and 0.04 eV for Co (5%; 2 molecules; 0.17 eV in the final-state part alone). In tests on Al, Cu or Ru, a line moved by 0.02 eV on average and 0.07 at most with the holes twice as far apart, at the same coverage (6 holes, in PBEsol); by 0.01 eV on average and 0.02 at most with a finer k-mesh (6 holes, in PBEsol); by 0.04 eV on average and 0.14 at most with a cutoff of 600 eV and exact projectors (6 holes, in r²SCAN). At the top of a tall species the holes' distance moved one by 0.11 eV. No thicker slab of a metal was tested. No shift of a surface species from a free molecule was checked against measurements, and such a one also has the error of the face's vacuum level. The lines are for this coverage, and include the field of the species in the other cells. In three PBEsol tests outside metals, a quarter of the coverage moved a line by 0.14 to 0.37 eV, or 14 to 27% of the species' change to the vacuum level. A line also depends on its structure: bonds 0.02 Å shorter moved one molecule's Hf 4f by 0.22 eV.", "substrate": {"about": "Its own lines are of a hole in a supercell of 36 atoms of the bulk crystal, at the slab's calculated lattice. The scales' crystals have lattices of their own, so even a pure metal's line can differ a little from the one that sets its scale.", "binding_energy_eV": {"Co 2p3/2": {"r²SCAN": 778.42, "RPBE": 778.29, "PBEsol": 778.35}}, "clean_face's_work_function_eV": {"r²SCAN": 5.01, "RPBE": 4.78, "PBEsol": 5.1}, "work_function_with_the_species_in_r²SCAN_eV": 3.48}, "lines": [{"line": "Si 2p3/2", "atom": "Si1", "which_is": "Si in SiMe3(NMe2), bonded to N and 3 C", "atoms_like_it_with_itself": 1, "bond_lengths_ang": {"N": [1.81], "C": [1.86, 1.86, 1.88]}, "height_over_the_clean_face's_outermost_heavy_atom_ang": 3.6, "doubt": "With a hole in every cell the work function is under 2 eV, so the species probably draws too many electrons. In one such test, putting the holes twice as far apart cut those by 30%, and the line by 0.11 eV.", "binding_energy_eV": {"r²SCAN": 101.04, "RPBE": 101.06, "PBEsol": 100.94}, "shifts": [{"from": "free SiMe3(NMe2)'s Si bonded to N and 3 C", "eV": {"r²SCAN": 0.2, "RPBE": 0.05, "PBEsol": 0.19}, "initial-state_part_in_r²SCAN_eV": 1.88, "final-state_part_in_r²SCAN_eV": -1.68}], "in_r²SCAN": {"bader_charge_without_and_with_the_hole_e": [2.85, 2.06], "species'_gain_of_bader_electrons_with_the_hole": 0.38, "correction_for_the_hole's_images_already_included_eV": -0.17}}, {"line": "N 1s", "atom": "N2", "which_is": "N in SiMe3(NMe2), bonded to 2 C and Si, and to Co of the surface", "atoms_like_it_with_itself": 1, "bond_lengths_ang": {"C": [1.48, 1.48], "Si": [1.81], "surface Co": [2.24]}, "height_over_the_clean_face's_outermost_heavy_atom_ang": 2.6, "binding_energy_eV": {"r²SCAN": 399.12, "RPBE": 399.18, "PBEsol": 399.23}, "shifts": [{"from": "free SiMe3(NMe2)'s N bonded to 2 C and Si", "eV": {"r²SCAN": 0.41, "RPBE": 0.27, "PBEsol": 0.45}, "initial-state_part_in_r²SCAN_eV": 2.76, "final-state_part_in_r²SCAN_eV": -2.35}], "in_r²SCAN": {"bader_charge_without_and_with_the_hole_e": [-1.44, -1.3], "species'_gain_of_bader_electrons_with_the_hole": 0.39, "correction_for_the_hole's_images_already_included_eV": -0.08}}, {"line": "C 1s", "atom": "C3", "which_is": "C in SiMe3(NMe2), bonded to 3 H and N", "atoms_like_it_with_itself": 2, "bond_lengths_ang": {"H": [1.09, 1.1, 1.1], "N": [1.48]}, "height_over_the_clean_face's_outermost_heavy_atom_ang": 2.9, "binding_energy_eV": {"r²SCAN": 285.53, "RPBE": 285.51, "PBEsol": 285.41}, "shifts": [{"from": "free SiMe3(NMe2)'s C bonded to 3 H and N", "eV": {"r²SCAN": -0.62, "RPBE": -0.79, "PBEsol": -0.63}, "initial-state_part_in_r²SCAN_eV": 1.71, "final-state_part_in_r²SCAN_eV": -2.33}], "in_r²SCAN": {"bader_charge_without_and_with_the_hole_e": [0.25, -0.81], "species'_gain_of_bader_electrons_with_the_hole": 0.4, "correction_for_the_hole's_images_already_included_eV": -0.06}}, {"line": "C 1s", "atom": "C4", "which_is": "C in SiMe3(NMe2), bonded to 3 H and Si", "atoms_like_it_with_itself": 3, "bond_lengths_ang": {"H": [1.09, 1.1, 1.1], "Si": [1.86]}, "height_over_the_clean_face's_outermost_heavy_atom_ang": 3.2, "doubt": "With a hole in every cell the work function is under 2 eV, so the species probably draws too many electrons. In one such test, putting the holes twice as far apart cut those by 30%, and the line by 0.11 eV.", "binding_energy_eV": {"r²SCAN": 284.06, "RPBE": 284.13, "PBEsol": 284.03}, "shifts": [{"from": "free SiMe3(NMe2)'s C bonded to 3 H and Si", "eV": {"r²SCAN": -0.6, "RPBE": -0.75, "PBEsol": -0.6}, "initial-state_part_in_r²SCAN_eV": 1.51, "final-state_part_in_r²SCAN_eV": -2.11}], "in_r²SCAN": {"bader_charge_without_and_with_the_hole_e": [-0.8, -1.46], "species'_gain_of_bader_electrons_with_the_hole": 0.37, "range_of_the_like_atoms'_initial-state_shifts_from_this_one_eV": [-0.01, 0.14], "correction_for_the_hole's_images_already_included_eV": -0.11}}, {"line": "Co 2p3/2", "atom": "Co5", "which_is": "surface Co bonded to 9 Co, and to N of the species", "atoms_like_it_with_itself": 1, "bond_lengths_ang": {"Co": "2.49 to 2.64", "species N": [2.24]}, "height_over_the_clean_face's_outermost_heavy_atom_ang": 0.4, "doubt": "The atom has a moment, so its measured line is split by the hole's spin, and this is only about the mean of those parts.", "binding_energy_eV": {"r²SCAN": 778.26, "RPBE": 778.08, "PBEsol": 778.14}, "shifts": [{"from": "the substrate's own line", "eV": {"r²SCAN": -0.15, "RPBE": -0.22, "PBEsol": -0.21}, "initial-state_part_in_r²SCAN_eV": -0.23, "final-state_part_in_r²SCAN_eV": 0.08}], "in_r²SCAN": {"bader_charge_without_and_with_the_hole_e": [0.16, 0.05], "moment_without_and_with_the_hole_muB": [1.89, 0.59], "correction_for_the_hole's_images_already_included_eV": 0.0}}], "agreement_of_the_functionals": {"shifts_whose_sign_they_agree_on": 4, "shifts_whose_sign_they_disagree_on": 0, "other_shifts_within_0.1_eV_of_zero_in_one_or_more": 1, "their_mean_span": "0.14 eV, or 36% of the shifts' mean size"}, "clean_face's_top_atoms'_binding_energies_in_r²SCAN_eV": ["Co bonded to 9 Co, 0.0 Å deep: 778.28", "Co bonded to 12 Co, 1.9 Å deep: 778.47"], "structure": {"about": "In Å, with z along the outward normal. The atoms with lines are numbered, and the rest of the species and the slab's nearest atoms follow.", "cell_ang": [[9.853, 0.0, 0.0], [-4.927, 8.533, 0.0], [0.0, 0.0, 22.0]], "atoms": ["Si1 0.00 0.00 0.00", "N2 1.35 -0.66 -1.01", "C3 1.57 -2.09 -0.65", "C4 -1.62 -0.81 -0.41", "Co5 1.07 -0.54 -3.23", "C -0.06 1.85 -0.16", "H -0.04 2.20 -1.20", "H -0.99 2.22 0.28", "H 0.77 2.34 0.35", "H -2.31 -0.63 0.42", "H -1.55 -1.89 -0.56", "H -2.09 -0.38 -1.31", "C 0.36 -0.40 1.80", "H 0.24 -1.47 2.02", "H -0.37 0.13 2.41", "H 1.35 -0.09 2.14", "C 2.60 0.06 -0.67", "H 2.52 1.11 -0.96", "H 3.45 -0.38 -1.21", "H 2.83 0.00 0.40", "H 0.68 -2.68 -0.86", "H 1.85 -2.20 0.40", "H 2.40 -2.50 -1.25", "Co 2.31 -2.68 -3.59", "Co -1.39 -0.54 -3.58", "Co 3.55 -0.54 -3.60", "Co -0.16 1.60 -3.59", "Co -0.17 -2.68 -3.60", "Co 2.31 1.61 -3.60", "Co 1.06 -1.92 -5.46", "Co 2.27 0.16 -5.46", "Co -0.15 0.17 -5.47", "Co 6.00 -0.53 -3.60", "Co 1.07 3.73 -3.59", "Co 2.31 -6.94 -3.59", "Co 3.53 -4.81 -3.59", "Co 2.30 5.86 -3.59", "Co -0.15 5.86 -3.59", "Co -0.16 -6.93 -3.59", "Co 1.07 -4.80 -3.59"]}, "run_times": ["the ground state of a slab in VASP, in PBEsol and then RPBE and then r²SCAN (86 atoms): 3,682 s on 16 vCPUs (AMD EPYC).", "a core hole of a slab in VASP, in PBEsol and then RPBE and then r²SCAN, 5 runs (86 atoms): 5,280 to 9,070 s each on 16 vCPUs (AMD EPYC, Intel Xeon)."]}